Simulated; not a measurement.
{"formula": "SrYPdSe3", "space_group": "Cmcm", "property": "optical response and colour of a metal", "method": {"name": "r²SCAN", "program": "dft", "known_error": "In our tests on 21 metals, its reflectance near 633 nm missed the measured one by 4 percentage points in the median, but by 19 to 28 in copper, TiN and AuAl₂, and in an earlier test by 38 in VN."}, "notes": ["The spectrum is that of independent particles, without local fields or spin–orbit coupling. The free electrons' damping isn't calculated, but taken as 0.1 eV. The transitions between bands are smeared by 0.1 eV, and their lifetimes, which would smooth peaks and dips, are left out.", "A reflectance is a flat surface's at normal incidence, and the colour is that of its mirror reflection in daylight. They and ε are means over polarisations. The film is free-standing and has that mean ε, and the sunlight is AM1.5G. The sphere is far smaller than the wavelength, and a value for a range is a mean over photon energy.", "The lowest plasmon is taken as the first energy at which ε₁ rises through zero with an ε₂ under 2, or under 5 if that zero is sharp. The strongest peak of energy loss can lie far higher."], "values": {"unscreened_plasma_energy_of_free_electrons_eV": 1.91, "least_unscreened_plasma_energy_over_polarisations_eV": 1.25, "polarisation_of_plasmon_and_onset": "along a", "lowest_plasmon_eV": 1.32, "interband_onset_eV": null, "width_of_clear_window_above_plasmon_eV": 0.0, "reflectance_percent": {"450 nm": 26, "550 nm": 23, "633 nm": 20, "650 nm": 20}, "permittivity_at_633_nm": {"ε1": 6.1, "ε2": 1.7}, "interband_ε2": {"0.5 eV": 9.3, "0.75 eV": 12, "1 eV": 5.6, "1.25 eV": 1.4, "1.5 eV": 1.5, "2 eV": 1.6, "3 eV": 5.5, "5 eV": 5.7}, "colour_CIELAB": {"L*": 55, "a*": 0, "b*": -6, "C*": 6}, "sunlight_absorbed_by_an_opaque_piece_percent": 73, "daylight_through_a_10_nm_film_percent": 72, "width_of_hyperbolic_range_eV": 0.0, "absorption_of_a_small_sphere_in_water_um2_per_um3": {"400 to 700 nm": 5.3, "700 to 1350 nm": 8.9}, "mean_interband_ε2_from_800_to_2500_nm": 5.6}, "structure": {"cell": {"a": 4.047, "b": 13.97, "c": 10.51}, "sites": [["Sr", "4c", 0, 0.2431, 0.25], ["Y", "4a", 0, 0, 0], ["Pd", "4c", 0, 0.5209, 0.25], ["Se", "4c", 0, 0.914, 0.25], ["Se", "8f", 0, 0.3594, 0.5623]], "relaxed_in": "r²SCAN", "starting_structure": "a calculated one from the Open Quantum Materials Database"}, "ground_state": {"method": "r²SCAN", "program": "dft", "energy_above_hull_meV_per_atom": 92, "magnetic_order": "none"}, "notes_on_the_results": {"notes": ["The free electrons' plasma energy is 1.91 eV (2.5 along a, 1.2 along b and 1.8 along c). The plasmon is given for light polarised along a, where the crystal conducts best. With the transitions between bands, the lowest plasmon lies at 1.32 eV, where that polarisation's ε₁ rises through zero and ε₂, with the free electrons' part, is 1.5. By axis, the lowest plasmons are: 1.32 eV along a, none under 8 eV (a zero at 0.60 eV is too damped) along b and 1.25 eV (a zero at 0.57 eV is too damped) along c.", "Up to 8 eV, the mean ε₂ of the transitions between bands has local peaks of 9.6 at 3.2 eV and 7.7 at 6.3 eV. For light polarised along a, the ε₂ of the transitions between bands is already over 1 at 0.3 eV, the lowest energy that is looked at, so no onset is given. It is over 1 at the plasmon, so no clear window, in which it would stay under 1, opens there.", "At 633 nm, depending on the polarisation, it reflects 19% along a, 25% along b and 17% along c, a contrast of 8 points.", "Between 0.5 and 5 eV, a small sphere of it in water absorbs with its most prominent peak at 1.18 eV, where its cross-section for each volume is 24 μm² per μm³ and ε is −3.1 + 3.5i for the polarisation that absorbs most. By 5 eV that cross-section has risen further, to 37. The sphere's plasmon needs ε₁ near −3.5 and a small ε₂.", "From 0.58 eV to 1.32 eV, ε₁ is negative for one polarisation and positive for another, and that is the widest of several such stretches. But to count as hyperbolic it has to be larger in size than ε₂ in both, and no such range is 0.05 eV wide. Within that stretch it comes nearest at 1.08 eV, where ε is −5.3 + 5.4i along a, 5.1 + 0.81i along b and −3.5 + 6.4i along c."]}, "run_times": {"this_property": ["r²SCAN single point with independent-particle optics (12 atoms, 192 k-points, 201 bands, k·p interpolation between the k-points): 4.5 min on 4 vCPUs (Intel Xeon)."]}}